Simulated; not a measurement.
{"formula": "YZnTe2", "space_group": "Amm2", "property": "electric field gradients and quadrupole couplings", "method": {"name": "r²SCAN+rVV10", "program": "dft", "known_error": "In our tests on 74 crystals, 83 quadrupole couplings of various elements lay typically 10% from the measured ones, and within 25% four times in five, though small ones can be far off."}, "notes": ["The gradients are for atoms at rest. Vzz is the tensor's principal value of largest size. A coupling is the size of eQVzz/h, for the isotope's tabulated quadrupole moment Q (Stone, IAEA, INDC(NDS)-0833, 2021). A site's number counts its element's sites in the structure's order.", "Spin–orbit coupling is left out, which can move the gradients at and beside Te. In our tests it moved some heavy elements' by next to nothing, and Bi's in Bi₂Se₃ by over half."], "caution": "Some of these results are doubtful; see the notes after them.", "values": {"sites": {"Y": {"Vzz_1e21_V_per_m2": 4.12, "asymmetry": 0.32}, "Zn": {"Vzz_1e21_V_per_m2": -2.8, "asymmetry": 0.45, "Vzz_axis": "along c (towards a neighbouring Te)", "isotope": "67Zn", "quadrupole_coupling_size_MHz": 8.26, "highest_NQR_line_MHz": 2.39}, "Te1": {"Vzz_1e21_V_per_m2": -22.6, "asymmetry": 0.11}, "Te2": {"Vzz_1e21_V_per_m2": 5.08, "asymmetry": 0.25}}}, "structure": {"cell": {"a": 4.212, "b": 4.074, "c": 12.138}, "sites": [["Y", "2a", 0, 0, 0], ["Zn", "2b", 0.5, 0, 0.1984], ["Te", "2a", 0, 0, 0.694], ["Te", "2b", 0.5, 0, 0.4185]], "relaxed_in": "r²SCAN+rVV10", "starting_structure": "a calculated one from the Alexandria database"}, "ground_state": {"method": "r²SCAN+rVV10", "program": "dft", "energy_above_hull_meV_per_atom": 109, "magnetic_order": "none"}, "notes_on_the_results": {"notes": ["At Y, Te1 and Te2, a coarser mesh of k-points may change the gradient by up to a quarter, or by 0.04 × 10²¹ V/m² where it is small."]}, "run_times": {"this_property": ["r²SCAN+rVV10 single point with electric field gradients, 2 runs (4 atoms): 26 s (9,996 k-points) and 26 s (3,900 k-points) on 16 vCPUs."]}}